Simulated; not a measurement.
{"formula": "Ta2Nb5Ru", "space_group": "Pbam", "property": "plasma frequency and Fermi velocity", "method": {"name": "r²SCAN", "program": "The DFT code and BoltzTraP2 26.3.1", "known_error": "In our tests on 28 metals, its plasma frequencies missed the measured ones by 13% in the median and were mostly too high, most of all in the magnets Fe and FeSn, at 1.7 and 2.6 times the measured."}, "notes": ["BoltzTraP2 interpolated the bands from 6104 irreducible k-points. The sums over the Fermi surface are at 300 K, without spin–orbit coupling. The plasma frequency is Drude's, unscreened. All electrons are taken to have one mean free path λ, which isn't calculated. Correlations that make electrons heavier are left out."], "structure": {"cell": {"a": 6.529, "b": 13.112, "c": 3.243}, "sites": [["Ta", "4g", 0.2391, 0.3788, 0], ["Nb", "2b", 0, 0, 0.5], ["Nb", "4g", 0.2482, 0.1234, 0], ["Nb", "4h", 0.0085, 0.7494, 0.5], ["Ru", "2d", 0, 0.5, 0.5]], "relaxed_in": "r²SCAN", "starting_structure": "a calculated one from the Open Quantum Materials Database"}, "values": {"plasma_frequency_eV": 6.36, "rms_fermi_velocity_1e5_m_per_s": 5.48, "resistivity_times_mean_free_path_1e-16_ohm_m2": 7.22, "lowest_plasma_frequency_eV": 5.12, "highest_plasma_frequency_eV": 6.92, "resistivity_times_mean_free_path_along_best_axis_1e-16_ohm_m2": 5.94, "resistivity_times_mean_free_path_along_worst_axis_1e-16_ohm_m2": 11.3}, "ground_state": {"method": "r²SCAN", "program": "dft", "energy_above_hull_meV_per_atom": 10, "magnetic_order": "none"}, "notes_on_the_results": {"notes": ["The plasma frequency is 6.92 eV along c, 6.86 along a and 5.12 along b, with a root mean square of 6.36. On their own k-mesh, these sums have 0.89 states per eV and atom at the Fermi level.", "The resistivity times λ is 5.94 × 10⁻¹⁶ Ω m² along c, 6.28 along a and 11.3 along b, with a harmonic mean of 7.22."]}, "run_times": {"this_property": ["r²SCAN single point with band energies, 19 runs (16 atoms, 144 k-points): from 14 s (bands at 56 k-points) to 97 s (bands at 770 k-points) on 16 vCPUs, summing to 16 min.", "BoltzTraP2, band interpolation and Boltzmann transport, 5 runs (16 atoms, 14 bands): from 4 s (56 irreducible k-points) to 31 s (2,310 irreducible k-points) on 4 vCPUs (Intel Xeon), summing to 53 s.", "BoltzTraP2, band interpolation and Boltzmann transport (16 atoms, 14 bands, 6,104 irreducible k-points): 2.1 min on 32 vCPUs (Intel Xeon).", "Together these used 5.4 vCPU-hours."]}}